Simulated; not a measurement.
{"formula": "Y6Se2S3", "space_group": "R-3m", "property": "electric field gradients and quadrupole couplings", "method": {"name": "r²SCAN", "program": "dft", "known_error": "In our tests on 74 crystals, none a known magnet or with a U, 83 quadrupole couplings lay typically 10% from the measured ones, but small ones can be far off, and in four salts with nearly degenerate d orbitals Fe's Mössbauer splittings were mostly 1.6 to 3 times too large."}, "notes": ["The gradients are for atoms at rest. Vzz is the tensor's principal value of largest size. A site's number counts its element's sites in the structure's order.", "The gradients are those of the magnetic state, whose order, uneven filling of the orbitals or slight distortion can give a site a gradient or an asymmetry that the structure's symmetry forbids. Where it makes a site's atoms differ, the largest is given.", "The remaining notes are on the crystal's structure and ground state.", "r²SCAN can give a metal moments that are too large, or that the real one lacks, and can choose the wrong order."], "caution": "Some of these results are doubtful; see the notes after them.", "values": {"sites": {"Y1": {"Vzz_1e21_V_per_m2": -0.52, "asymmetry": 0.0}, "Y2": {"Vzz_1e21_V_per_m2": -1.47, "asymmetry": 0.0}, "Y3": {"Vzz_1e21_V_per_m2": 0.05, "asymmetry": 0.0}, "Se": {"Vzz_1e21_V_per_m2": 2.06, "asymmetry": 0.0}, "S1": {"Vzz_1e21_V_per_m2": 0.0}, "S2": {"Vzz_1e21_V_per_m2": 0.0}}}, "structure": {"cell": {"a": 3.916, "c": 58.551}, "sites": [["Y", "6c", 0, 0, 0.0812], ["Y", "6c", 0, 0, 0.1906], ["Y", "6c", 0, 0, 0.3609], ["Se", "6c", 0, 0, 0.4447], ["S", "3a", 0, 0, 0], ["S", "6c", 0, 0, 0.2788]], "relaxed_in": "r²SCAN", "starting_structure": "a calculated one from the Alexandria database"}, "ground_state": {"method": "r²SCAN", "program": "dft", "energy_above_hull_meV_per_atom": 11, "magnetic_order": "ferromagnetic", "kind_of_order_is_decided_in_this_method": false}, "notes_on_the_results": {"notes": ["At S1 and S2, Vzz is under 0.005 in size, and is counted as zero.", "At Y1, Y2, Y3 and Se, a coarser mesh of k-points may change the gradient by up to a quarter, or by 0.04 × 10²¹ V/m² where it is small.", "The remaining notes are on the crystal's structure and ground state.", "The magnetic order is undecided, since the lowest states are too close to rank with confidence."]}, "run_times": {"this_property": ["r²SCAN single point with electric field gradients, 2 runs (11 atoms, spin-polarised): 28 s (338 k-points) and 6.2 min (1,024 k-points) on 16 vCPUs (AMD EPYC)."]}}